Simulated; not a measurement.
{"series": "The residual resistivity of Mo (bcc) with C between the sites", "what_changes": "their number", "about": "These values are gathered from the members' own records, and the series may have further members that aren't given here. A pair of members is compared in the methods that have both. The methods disagree on it if two put it in opposite orders, each by more than any stated margin, and it's otherwise too close to tell if one is within that margin. Signs are counted likewise. A percentage is null where the mean size is within the margin. Agreement between methods doesn't show that they're right.", "quantities": [{"quantity": "the residual resistivity, in µΩ·cm", "methods_and_checks": ["The Kubo–Greenwood formula on plane-wave DFT in VASP, with our own extrapolation from an added scattering rate η to none, in three random supercells of about 200 sites, with their atoms at rest after relaxations by a learned potential and then PBEsol. That potential alone chose the place between the sites. The cells' scatter leaves a value unsure by several per cent or more, in all the methods alike, so close members' order is unsure. We didn't calculate whether a crystal would hold so much disorder. We compared about 680 of our results with about 3 defects for each 100 sites, in PBEsol, with the dilute limit by another method and program, which they needn't match exactly. In hosts with ample carriers, about 530 defects with no spin gave a median of 0.99 times that limit, with four fifths between 0.78 and 1.22 times, and all between 0.3 and 2.5. Another 70 weak scatterers, whose limit is under 5 µΩ·cm, gave 0.8 to 2.3 times, and 34 that were run with spin 0.2 to 1.9. In semimetals and other hosts with few carriers, 46 gave 0.1 to 3.3 times. That leaves out the cases that we call unresolved and ten whose guests lay in another place, and no larger amount was compared. The functionals share these errors, so their spread is no bound on them. This method narrowly passed its lab check on crystals. r²SCAN (or PBEsol, for three with moments) was off by a factor of 1.32 on average, where our limit for passing is 1.35, against the measured residual resistivities of 21 crystals with 2 to 26% of vacancies or solutes. It gave 0.6 to 1.3 times the measured value, but 3.5 times for one nitride whose perfect crystal is unstable. It put in the right order all ten pairs that differ only in amount, and whose measured values differ by over 20%. None had interstitials or exchanged atoms, and none was of NiAl, TiN, Ru, Mo, Rh or Ir."], "members": [{"member": "3.0 for each 100 of all its sites", "r²SCAN": 18.6, "PBEsol": 17.5, "LDA": 17.3}, {"member": "6.0 for each 100 of all its sites", "r²SCAN": 34.4, "PBEsol": 33.1, "LDA": 32.6}, {"member": "12.0 for each 100 of all its sites", "r²SCAN": 58.6, "PBEsol": 56.4, "LDA": 55.8}], "agreement": {"margin": 2.0, "all methods": {"on_each_member's_sign": {"agree": 3, "disagree": 0}, "on_each_pair's_order": {"agree": 3, "disagree": 0}}, "PBEsol against r²SCAN": {"on_each_member's_sign": {"agree": 3, "disagree": 0}, "on_each_pair's_order": {"agree": 3, "disagree": 0}, "mean_difference": -1.53, "mean_absolute_difference_as_percent_of_the_mean_size": 4.1, "mean_absolute_difference_in_changes_between_members_as_percent_of_their_mean_size": 2.8}, "LDA against r²SCAN": {"on_each_member's_sign": {"agree": 3, "disagree": 0}, "on_each_pair's_order": {"agree": 3, "disagree": 0}, "mean_difference": -1.97, "mean_absolute_difference_as_percent_of_the_mean_size": 5.3, "mean_absolute_difference_in_changes_between_members_as_percent_of_their_mean_size": 3.8}}}]}